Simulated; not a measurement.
{"material": "amorphous SiO₂/largely crystalline HfO₂ with an oxide layer of 50% Al and 50% W", "family": "dipole layers between amorphous silica and largely crystalline hafnia", "design": {"dopant": "Al", "codopant": "W", "share": 50}, "added_cations_1e14_per_cm2": {"Al": 3.63, "W": 3.63}, "method": "Learned potentials made this structure. NEP89 quenched the two films, and PET-MAD relaxed them, and then, with every mass set to 25 u, melted the middle of the stack at 5000 K, held it at 3200 K for 4.5 ps, cooled it to 1400 K in 9 ps and then to 100 K, and relaxed it. r²SCAN at 500 eV (PAW, Γ point, dipole correction) then relaxed it for up to 12 steps, towards 0.12 eV/Å. Atoms tagged 0 stayed where the potentials put them, and those tagged 2 moved as one body. The undoped stacks' and crystalline oxides' values were calculated beforehand in the DFT code, with the same PAW files. A threshold shift is the vacuum step of a blank, which is the same stack with a layer of HfO₂, less this stack's.", "check_against_measurements": "This method missed its check: for six elements, differences between mean shifts were 0.32 V off, where 0.25 was allowed and predicting no change gives 0.44. That supports a large change's direction, and not its size. The other quantities are unchecked. Measured with Al alone, in other stacks: +40 mV for each 10¹⁴/cm² (Suarez-Segovia et al., IEEE Electron Device Letters), and +0.12 V for 0.56 nm of its oxide (Zheng et al., IEEE Transactions on Electron Devices, 2022). No measured shift was compared for W.", "limits": "There is no silicon channel, gate metal or fixed charge, and the layer was put at the interface by hand. The potentials have no explicit long-range electrostatics. PET-MAD's energies favour large dipoles more than r²SCAN's do, so it probably exaggerates differences between layers. The slab's free faces can set its gap. The melt's height is fixed by an assumed volume for each oxide, which the added thickness mostly repeats.", "note": "This is one small glass. Its step scatters from glass to glass by 0.6 to 1.2 V, depending on the layer, so only the mean of many is a prediction. A state's shares are as the DFT code divides it among the atoms, and another division would give other shares.", "zero_of_the_shifts": "The blank only adds HfO₂ to HfO₂, which should shift nothing, yet its vacuum step lies 0.26 ± 0.05 V from that of the stack with no layer, for an unknown cause. So the zero of these shifts is unsure by about that much, and those from the blank were mostly more negative than the measured ones.", "threshold_shift_of_all_cells_V": {"mean": 0.095, "standard_error": 0.073, "cells": 124, "mean_from_the_stack_with_no_layer": 0.362}, "r2SCAN": {"vacuum_step_hafnia_less_silica_eV": -2.197, "slab_gap_eV": 2.706, "highest_filled_state_shares": {"Si": 0.04, "O": 0.95, "Hf": 0.01, "Al": 0.0, "W": 0.0}, "lowest_empty_state_shares": {"Si": 0.0, "O": 0.4, "Hf": 0.06, "Al": 0.01, "W": 0.52}, "threshold_shift_V": 0.653, "largest_force_left_eV_per_angstrom": 0.083, "dopants": {"Al": {"effective_coordination_number": 4.43, "oxygen_bond_angstrom": 1.807, "share_of_its_oxygens_on_Si": 0.06, "share_of_its_oxygens_on_Hf": 0.62}, "W": {"effective_coordination_number": 4.91, "oxygen_bond_angstrom": 1.86, "share_of_its_oxygens_on_Si": 0.05, "share_of_its_oxygens_on_Hf": 0.71}}, "Si_O_Si_bridges": 46, "oxygens_on_one_Si": 4, "O_O_bonds": 0}, "structure_from_the_learned_potentials": {"cell_angstrom": [10.5, 10.5, 30.0], "elements": "Si O Si Si Si O O O O Si O O Si O O O O O Si O O Si O O Si Si O Si O Si O O O O Si O O Si O Si O O O Si Si O Si Si Si O Si O O O Si O O O O O O O O Si O O O O O Si O O Hf O Hf O O O O O O Hf O O O Hf Hf O Hf O O Hf Hf Hf O O Hf O Hf O O Hf Hf Hf O Hf O O O Hf O O Hf Hf Hf O O O O O O Hf O O Hf O O O O O O O O O O Hf O O Hf Hf O O O O Al O O W O O O O W O Al O Al O W W O Al O O O O O O O O", "tags": "00001001110001000001110011011001110110111000011011000011100110111100100022121212221221212222211121112112212222112212212112211122222111111211111111111111111111111111111111", "positions_angstrom": [[8.664, 9.329, 6.461], [10.185, 8.838, 6.4], [7.684, 6.596, 6.314], [7.259, 2.282, 8.74], [7.713, 9.654, 12.938], [2.057, 10.131, 6.382], [5.978, 1.662, 7.946], [2.688, 5.71, 11.636], [4.592, 7.531, 12.108], [2.812, 2.386, 9.282], [9.453, 3.037, 5.467], [3.985, 9.291, 7.857], [4.941, 5.082, 6.487], [9.931, 10.213, 9.961], [10.035, 4.465, 7.716], [1.264, 8.725, 8.446], [8.048, 9.364, 7.981], [1.68, 3.224, 8.513], [7.469, 8.053, 8.781], [9.009, 8.661, 20.496], [3.589, 7.311, 9.715], [1.974, 9.947, 12.469], [6.226, 5.941, 5.971], [8.746, 0.332, 5.851], [5.266, 4.377, 9.418], [3.975, 6.453, 11.052], [8.416, 2.32, 7.625], [9.102, 0.853, 10.789], [4.167, 3.204, 9.535], [5.539, 1.998, 6.401], [4.389, 0.881, 6.13], [8.549, 6.012, 11.955], [10.315, 7.71, 10.54], [7.826, 1.378, 9.95], [3.386, 0.126, 7.172], [2.276, 1.927, 10.711], [0.622, 4.943, 10.219], [2.026, 5.938, 6.335], [8.498, 0.365, 12.23], [4.759, 9.146, 11.937], [6.75, 3.712, 9.325], [6.88, 1.986, 5.478], [7.811, 8.13, 5.713], [4.512, 8.522, 9.159], [0.859, 4.606, 8.63], [10.134, 2.048, 11.122], [1.112, 2.158, 11.791], [1.22, 8.806, 6.824], [1.179, 5.127, 11.778], [5.128, 5.367, 10.683], [9.922, 4.499, 6.087], [8.8, 5.603, 5.692], [1.813, 5.718, 7.936], [5.887, 7.891, 8.64], [8.906, 7.425, 11.332], [1.258, 3.62, 12.438], [6.204, 9.592, 12.445], [4.932, 5.23, 8.091], [3.539, 5.602, 5.869], [1.194, 8.939, 13.418], [1.747, 9.497, 10.917], [0.9, 5.006, 5.571], [4.735, 9.563, 10.371], [0.568, 9.025, 9.913], [7.792, 8.051, 10.335], [8.692, 8.364, 12.705], [4.967, 3.49, 6.177], [1.839, 7.519, 6.082], [3.581, 9.923, 12.725], [8.409, 1.913, 6.054], [7.998, 6.759, 7.929], [3.024, 1.074, 8.415], [6.381, 5.185, 23.007], [7.493, 3.435, 22.716], [4.579, 10.359, 20.493], [10.214, 10.433, 22.519], [3.633, 8.504, 20.855], [7.823, 1.686, 24.53], [9.795, 7.713, 15.194], [5.014, 1.683, 24.482], [10.213, 3.428, 22.515], [3.717, 10.432, 24.105], [2.787, 9.932, 19.159], [2.245, 10.432, 22.714], [7.494, 10.438, 22.717], [9.165, 6.045, 13.947], [1.129, 1.682, 22.996], [5.991, 7.083, 18.805], [1.131, 8.683, 22.998], [2.573, 8.684, 24.528], [2.572, 1.685, 24.522], [8.969, 3.433, 24.104], [1.131, 5.181, 22.997], [9.996, 3.562, 20.361], [0.868, 5.075, 20.816], [8.792, 5.164, 20.667], [6.382, 8.687, 23.005], [7.442, 9.682, 14.566], [7.446, 8.688, 19.178], [0.392, 5.988, 12.878], [4.965, 10.436, 22.522], [4.783, 6.87, 20.459], [4.079, 3.284, 17.352], [8.968, 10.435, 24.105], [7.825, 5.184, 24.533], [10.276, 10.38, 20.286], [10.267, 1.684, 24.475], [5.015, 5.184, 24.481], [2.243, 6.933, 22.715], [6.379, 1.686, 23.006], [3.973, 9.241, 17.046], [8.853, 9.202, 17.598], [3.717, 6.932, 24.107], [3.715, 3.433, 24.106], [7.27, 5.167, 19.191], [10.212, 6.932, 22.515], [5.015, 8.682, 24.478], [8.398, 0.416, 19.806], [2.572, 5.182, 24.527], [8.449, 6.824, 18.902], [6.192, 1.869, 20.659], [8.971, 6.933, 24.106], [7.825, 8.689, 24.532], [5.102, 6.543, 16.094], [4.492, 3.388, 20.473], [3.483, 5.282, 20.624], [4.964, 6.933, 22.522], [10.267, 5.181, 24.472], [4.964, 3.433, 22.523], [2.244, 3.434, 22.71], [10.267, 8.678, 24.474], [9.632, 10.142, 15.501], [0.212, 4.249, 18.535], [0.978, 8.763, 20.854], [3.68, 1.554, 20.723], [2.134, 5.246, 19.061], [0.397, 1.747, 20.754], [7.493, 6.936, 22.722], [9.934, 6.883, 20.363], [0.484, 3.859, 16.573], [8.076, 3.163, 19.309], [6.204, 8.591, 20.893], [8.198, 1.246, 17.438], [7.394, 4.881, 17.088], [0.379, 9.066, 14.887], [0.202, 1.998, 16.475], [1.597, 9.471, 16.092], [7.108, 1.523, 18.871], [2.966, 3.337, 19.075], [9.91, 4.751, 15.247], [2.397, 4.527, 16.939], [7.252, 4.906, 14.177], [2.539, 10.302, 17.353], [1.363, 0.928, 12.82], [2.279, 8.242, 19.701], [3.092, 1.433, 16.911], [9.826, 0.564, 17.007], [5.282, 4.297, 18.695], [6.377, 5.266, 15.686], [8.157, 8.67, 15.939], [3.475, 7.094, 18.671], [4.923, 7.706, 17.412], [6.034, 10.305, 19.018], [7.619, 6.97, 15.342], [5.167, 3.901, 15.729], [0.564, 0.045, 18.282], [5.677, 2.012, 17.885], [1.027, 7.037, 19.08], [6.112, 5.224, 20.886], [6.587, 8.612, 16.959]]}, "structure_after_r2SCAN": {"cell_angstrom": [10.5, 10.5, 30.0], "elements": "Si O Si Si Si O O O O Si O O Si O O O O O Si O O Si O O Si Si O Si O Si O O O O Si O O Si O Si O O O Si Si O Si Si Si O Si O O O Si O O O O O O O O Si O O O O O Si O O Hf O Hf O O O O O O Hf O O O Hf Hf O Hf O O Hf Hf Hf O O Hf O Hf O O Hf Hf Hf O Hf O O O Hf O O Hf Hf Hf O O O O O O Hf O O Hf O O O O O O O O O O Hf O O Hf Hf O O O O Al O O W O O O O W O Al O Al O W W O Al O O O O O O O O", "tags": "00001001110001000001110011011001110110111000011011000011100110111100100022121212221221212222211121112112212222112212212112211122222111111211111111111111111111111111111111", "positions_angstrom": [[8.664, 9.329, 6.461], [10.185, 8.838, 6.4], [7.684, 6.596, 6.314], [7.259, 2.282, 8.74], [7.814, 9.583, 12.949], [2.057, 10.131, 6.382], [5.978, 1.662, 7.946], [2.824, 5.544, 11.544], [4.558, 7.532, 12.118], [2.829, 2.397, 9.274], [9.453, 3.037, 5.467], [3.985, 9.291, 7.857], [4.941, 5.082, 6.487], [9.945, 10.209, 9.938], [10.035, 4.465, 7.716], [1.264, 8.725, 8.446], [8.048, 9.364, 7.981], [1.68, 3.224, 8.513], [7.469, 8.053, 8.781], [9.53, 8.46, 20.417], [3.589, 7.32, 9.725], [2.081, 9.975, 12.387], [6.226, 5.941, 5.971], [8.746, 0.332, 5.851], [5.294, 4.385, 9.41], [4.034, 6.44, 11.028], [8.416, 2.32, 7.625], [9.109, 0.836, 10.768], [4.18, 3.223, 9.545], [5.539, 1.998, 6.401], [4.389, 0.881, 6.13], [8.77, 5.942, 11.939], [10.407, 7.729, 10.552], [7.828, 1.372, 9.947], [3.386, 0.126, 7.172], [2.295, 1.946, 10.708], [0.64, 4.943, 10.214], [2.026, 5.938, 6.335], [8.52, 0.309, 12.197], [4.836, 9.133, 11.947], [6.772, 3.715, 9.315], [6.88, 1.986, 5.478], [7.811, 8.13, 5.713], [4.512, 8.522, 9.159], [0.859, 4.606, 8.63], [10.142, 2.026, 11.12], [1.12, 2.137, 11.778], [1.22, 8.806, 6.824], [1.284, 5.087, 11.731], [5.236, 5.414, 10.654], [9.922, 4.499, 6.087], [8.8, 5.603, 5.692], [1.813, 5.718, 7.936], [5.887, 7.891, 8.64], [9.002, 7.38, 11.313], [1.252, 3.598, 12.432], [6.275, 9.472, 12.556], [4.932, 5.23, 8.091], [3.539, 5.602, 5.869], [1.396, 8.861, 13.283], [1.824, 9.579, 10.832], [0.9, 5.006, 5.571], [4.84, 9.535, 10.379], [0.607, 9.051, 9.903], [7.854, 7.977, 10.327], [8.788, 8.304, 12.688], [4.967, 3.49, 6.177], [1.839, 7.519, 6.082], [3.685, 10.011, 12.666], [8.409, 1.913, 6.054], [7.998, 6.759, 7.929], [3.024, 1.074, 8.415], [6.927, 4.986, 22.928], [8.039, 3.236, 22.638], [5.071, 10.169, 20.426], [10.76, 10.233, 22.44], [4.139, 8.314, 20.793], [8.369, 1.487, 24.452], [10.144, 7.593, 15.141], [5.56, 1.483, 24.404], [10.759, 3.229, 22.436], [4.262, 10.233, 24.027], [3.266, 9.742, 19.064], [2.79, 10.232, 22.635], [8.04, 10.238, 22.638], [9.465, 5.935, 13.917], [1.675, 1.483, 22.917], [6.483, 6.874, 18.734], [1.677, 8.483, 22.92], [3.118, 8.484, 24.449], [3.118, 1.486, 24.443], [9.515, 3.233, 24.025], [1.677, 4.982, 22.918], [10.503, 3.362, 20.277], [1.386, 4.865, 20.735], [9.309, 4.958, 20.601], [6.928, 8.487, 22.926], [7.708, 9.63, 14.596], [7.945, 8.48, 19.111], [0.645, 6.036, 12.848], [5.511, 10.236, 22.444], [5.291, 6.672, 20.392], [4.536, 3.068, 17.292], [9.514, 10.235, 24.027], [8.371, 4.984, 24.454], [10.778, 10.182, 20.215], [10.812, 1.484, 24.396], [5.561, 4.984, 24.402], [2.789, 6.733, 22.636], [6.924, 1.486, 22.927], [4.366, 8.999, 16.942], [9.303, 9.012, 17.508], [4.263, 6.732, 24.028], [4.26, 3.233, 24.027], [7.775, 4.964, 19.113], [10.758, 6.732, 22.436], [5.561, 8.483, 24.399], [8.91, 0.215, 19.728], [3.118, 4.983, 24.448], [8.953, 6.622, 18.847], [6.721, 1.666, 20.624], [9.517, 6.733, 24.028], [8.371, 8.489, 24.453], [5.494, 6.35, 16.051], [4.998, 3.204, 20.404], [3.991, 5.089, 20.564], [5.51, 6.734, 22.443], [10.813, 4.981, 24.393], [5.51, 3.233, 22.444], [2.79, 3.235, 22.631], [10.813, 8.478, 24.396], [9.987, 10.02, 15.417], [0.687, 4.087, 18.459], [1.501, 8.577, 20.782], [4.192, 1.365, 20.66], [2.637, 5.054, 18.983], [0.904, 1.547, 20.674], [8.039, 6.737, 22.643], [10.443, 6.677, 20.291], [0.931, 3.734, 16.482], [8.572, 2.964, 19.242], [6.725, 8.377, 20.823], [8.637, 1.055, 17.364], [7.843, 4.73, 17.014], [0.724, 8.935, 14.812], [0.626, 1.873, 16.423], [2.003, 9.382, 15.938], [7.59, 1.323, 18.819], [3.452, 3.145, 19.024], [10.322, 4.676, 15.218], [2.868, 4.34, 16.89], [7.633, 4.745, 14.128], [2.968, 10.105, 17.254], [1.399, 0.908, 12.802], [2.791, 8.06, 19.626], [3.575, 1.222, 16.84], [10.273, 0.413, 16.922], [5.764, 4.099, 18.631], [6.772, 5.088, 15.642], [8.518, 8.557, 15.869], [3.975, 6.913, 18.624], [5.388, 7.526, 17.352], [6.532, 10.112, 18.974], [7.954, 6.864, 15.282], [5.6, 3.7, 15.682], [1.031, -0.141, 18.179], [6.13, 1.82, 17.884], [1.535, 6.851, 19.015], [6.63, 5.03, 20.811], [6.993, 8.47, 16.952]]}, "run_times": ["melt and quench of 2 cells with the learned potential PET-MAD, 64 runs (170 atoms): 2,884 to 5,459 s each on 4 vCPUs (AMD EPYC).", "r²SCAN relaxation, 127 runs (170 atoms): 126 to 1,342 s each on 16 vCPUs (AMD EPYC, Intel Xeon).", "HSE06 single point, 4 runs (170 atoms): 478 to 1,537 s each on 16 vCPUs (AMD EPYC, Intel Xeon)."]}